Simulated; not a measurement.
{"formula": "Ba2GdUO6", "space_group": "C2/m", "property": "effective masses", "method": {"name": "r²SCAN+U without spin–orbit coupling or phonons, as the bare bands' conductivity masses, averaged over each edge's carriers at 300 K", "program": "The DFT code and BoltzTraP2 26.3.1"}, "notes": ["A carrier's mass is the harmonic mean over directions.", "The distance to the next band is the least at one k-point, among the states within 0.1 eV of the edge.", "A density-of-states mass is that of one band with both spins which would hold as many carriers.", "The moments are held in their order, which a real crystal may have lost at 300 K. Another order, even of nearly the same energy, can halve or double a heavy mass.", "Values are capped at 50 mₑ. A heavier mass is only rough, and the interpolation's noise can make it far too light.", "These masses can depend strongly on the U, and with the same U two codes differed by a quarter in one of our tests. Real carriers in such a crystal may hop as small polarons, which are left out.", "In reality an actinide's 5f bands are much changed by spin–orbit coupling and by correlation, which are left out, so the figures for any edge that is made of them are only a rough guide.", "Coordinates of k are in the reciprocal axes of the conventional cell.", "The remaining notes are on the crystal's structure and ground state.", "The ground state's moments on uranium are the spins alone, without the orbital moments that spin–orbit coupling brings. The real moments on uranium, and their order, may be quite different, or they may vanish.", "In our tests on UO₂, CeO₂ and CeF₃, the gap in r²SCAN+U was about 1 to 3 eV too narrow (against the measured gaps in Chen and Kaltsoyannis, J. Phys. Chem. C 126, 11426, 2022; Lukens et al., Chemical Science, 2023; and Itoh et al., Journal of Luminescence, 2009).", "With spin–orbit coupling a gap in r²SCAN+U is usually too narrow, so it needn't be nearer the real one than the gap without.", "r²SCAN+U can choose the wrong magnetic order, or give one to a crystal that really has none."], "caution": "Some of these results are doubtful; see the notes after them.", "structure": {"cell": {"a": 10.7, "b": 6.183, "c": 6.235, "beta": 125.51}, "sites": [["Ba", "4i", 0.2497, 0, 0.7416], ["Gd", "2a", 0, 0, 0], ["U", "2d", 0, 0.5, 0.5], ["O", "4i", 0.2586, 0, 0.1803], ["O", "8j", 0.0433, 0.2567, 0.3018]], "relaxed_in": "r²SCAN+U (U = 1 eV on uranium)", "starting_structure": "a calculated one from the Open Quantum Materials Database"}, "values": {"electron_mass_mₑ": 2.0, "electron_masses_by_direction_mₑ": {"along b": 1.8, "at 16° from a": 2.0, "at 16° from the normal to the ab plane": 2.3}, "electron_density_of_states_mass_mₑ": 1.9, "effective_density_of_conduction_states_at_300_K_per_cm3": 6.4e+19, "conduction_bottom_at": "zone-boundary point k = (0, 0, 0.5)", "distance_to_the_next_conduction_band_of_its_spin_eV": 0.05, "distance_to_the_conduction_bottom_of_the_other_spin_eV": 0.24, "hole_mass_mₑ": "over 50", "hole_masses_by_direction_mₑ": {"along b": "over 50", "at 12° from the normal to the ab plane": "over 50", "at 12° from a": "over 50"}, "hole_density_of_states_mass_mₑ": 34, "effective_density_of_valence_states_at_300_K_per_cm3": 5e+21, "valence_top_at": "near k = (0, 0.38, 0.5)", "distance_to_the_next_valence_band_of_its_spin_eV": 1.15, "distance_to_the_valence_top_of_the_other_spin_eV": 1.33}, "ground_state": {"method": "r²SCAN+U", "program": "dft", "energy_above_hull_meV_per_atom": 0, "magnetic_order": "ferromagnetic", "kind_of_order_is_decided_in_this_method": false}, "notes_on_the_results": {"notes": ["The valence band comes within 0.02 eV of its top at the zone-boundary point k = (0, 0, 0.5) too.", "Holes, whose edge lies at a point near k = (0, 0.38, 0.5): 1800 mₑ along b, 2400 at 12° from the normal to the ab plane and 3100 at 12° from a, with a harmonic mean of 2300. Their band comes within 0.02 eV of that edge at the zone-boundary point k = (0, 0, 0.5), where the gap counts as direct. Their density-of-states mass, that of one band with both spins which would hold as many carriers as all their valleys do, is 34.2 mₑ. At the edge's own wavevector, the next band of its spin lies 1.33 eV lower. Among the states within 0.1 eV of the edge, that vertical distance falls to about 1.15 eV. The other spin's edge lies about 1.33 eV lower.", "The remaining notes are on the crystal's structure and ground state.", "The crystal's relaxation began in space group P-1 with 10 atoms in the primitive cell, and ended within 0.03 Å of the higher symmetry of space group C2/m.", "Learned potentials relaxed some other structures of this formula and put them higher, and DFT didn't calculate them, so one may still be lower.", "The magnetic order is undecided, since the lowest states are too close to rank with confidence.", "The gap depends on the order: in r²SCAN+U and on the same k-points, another state, with opposed spins and no net moment, has a gap that is 0.12 eV wider."], "on_the_method": {"known_error": "We have no test on magnets or on bands as narrow as its holes', whose masses depend strongly on the functional and the U, and whose real carriers often hop as small polarons."}}, "run_times": {"this_property": ["r²SCAN+U single point with band energies, 5 runs (10 atoms, 6×6×6 k-mesh, spin-polarised): from 28 s (bands at 88 k-points) to 99 s (bands at 271 k-points) on 16 vCPUs, summing to 5.8 min.", "BoltzTraP2, band interpolation and Boltzmann transport (10 atoms, 10 bands, 616 irreducible k-points): 8 s on 4 vCPUs (AMD EPYC).", "Together these used 93 vCPU-minutes."]}}